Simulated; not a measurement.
{"subject": "A step of wet etching: the Si–N bond of Si(OH)₃–NHCH₃, attacked in water by OH⁻, with 3 further water molecules", "context": "The cluster is a free molecule that stands for one site of SiCN, with no lattice to hold it. The etchant is met in TMAH, KOH and ammonia baths. Clusters and etchants are crossed systematically, so this needn't be a workable etch, and one step's rate isn't a film's etch rate.", "cluster_smiles": "C[NH:2][Si:1](O)(O)O", "etchant_smiles": "[OH-:3]", "numbered_atoms": "1 is the centre, 2 leaves it, and 3 or an atom like it attacks. Protons on N, O, S and halogens are free to move, so the names are of the starting forms.", "total_charge": -1, "method": {"search": "A learned potential (OrbMol-v2), with a correction for the solvent that we fitted to DFT, searched at random for the complexes, intermediates and saddles, with protons passing directly or by way of the other molecules. It kept only paths on which the named etchant breaks the named bond, though a water may bind the centre too, and which leave the cluster's other bonds whole. So an attack by another of the molecules, on another bond or on a capping group may be faster. Most of that search ran on a quicker network that we taught to copy the potential, which then refined the lowest. All structures are closed shells, so no path by way of radicals, or of the solid's own electrons and holes, was searched.", "structures_and_vibrations": "B3LYP-D4 in PySCF, in a C-PCM continuum of water with SMD's radii (but at least 2 Å for metals), then converged the lowest candidates, followed each saddle downhill to both its ends by relaxations in short steps, and gave the vibrations, by differences of its forces. Its basis is def2-SVP on H to F, and def2-TZVP on heavier atoms without the main groups' f functions, with diffuse functions on N, chalcogens and halogens. Every structure, vibration and energy here is from DFT or beyond. ", "energies": "Final energies are single points by PySCF, in the def2-TZVPD basis with density fitting, in SMD's continuum of water at 25 °C, with SMD18's radii for Br and I and at least 2 Å for each metal. Elements past Kr have def2's scalar-relativistic core potentials, and there is no other relativity, no spin–orbit coupling and no counterpoise correction. The second continuum is C-PCM, with 1.2 times the van der Waals radii (1.32 Å for H, and at least 2.4 Å for metals) and no surface tensions. The values in a vacuum are on the same structures. There most ions with two or more negative charges don't bind their last electrons, which only the basis holds in. CCSD(T) is a composite estimate of its basis limit in a vacuum, with ωB97M-V's solvation energy added: Hartree–Fock in quadruple zeta, MP2's correlation extrapolated from triple and quadruple zeta (both by PySCF), and Psi4's DLPNO-CCSD(T) less its local MP2 in triple zeta, with its normal cut-offs, but for a tight one on pairs and looser ones on triples. The bases are jun-cc-pV(n+d)Z for H, B to F and Al to Cl, cc-pwCVnZ for the d block, and aug-cc-pwCVnZ less its highest diffuse shell for the heavier p block, with core potentials from Cu on. The d block's outer cores and the heavier p block's d shells are correlated, and other cores are frozen. On 14 small reactions of ours, the local approximation was 0.014 eV (0.6% of their mean size) from canonical CCSD(T) on average, and at most 0.04 eV (3%), and bound every complex a little too weakly.", "charges_and_bond_orders": "Charges, Wiberg's bond orders (both in intrinsic atomic orbitals) and frontier levels are ωB97M-V's in SMD. Atoms are numbered by their lines in that point's own structure, and angles are in degrees.", "free_energies": "A free energy adds to each method's energy the zero-point and thermal terms of a rigid rotor and harmonic oscillator, with Grimme's free-rotor entropy for soft modes, at 1 mol/L. Each state is the lowest arrangement that was found for it, with no symmetry number or entropy of conformers, so values are for one bond. Changes of conformer and of hydrogen bonds, the moves of protons away from an intermediate's centre or within the reactants' and products' complexes, and a metal's uptake of water are all taken to be fast.", "barriers_and_rates": "The barrier is the largest rise in free energy along the path, from the separate reactants, their complex, or any intermediate that is reached before that rise's top. B3LYP-D4, with estimated thermal terms, judges which minima off the path are so reached. But where such a minimum seemed deep enough to raise the barrier, and its way in lay within about 30 kJ/mol of that top, ωB97M-V at 25 °C settles it for all methods. Every method's barrier is along the path that is lowest by ωB97M-V, which needn't be its own lowest. Rates are Eyring's, with no tunnelling or recrossing. The continuum is that of pure water at 25 °C at every temperature, which is a rough stand-in for a hot or concentrated bath, and its own entropy is counted in the energy. Bringing molecules together costs a gas's entropy here, so a barrier from the separate reactants probably grows too fast with temperature, by roughly 15 kJ/mol in 100 K, and these rates give no reliable activation energy."}, "known_errors": "These calculations missed their check against measurements, in every method. On 31 measured rates of molecules in water, ωB97M-V's barriers are 13 kJ/mol (17%) off on average, which is over a hundredfold in rate. It orders 49 of 53 clearly different pairs of molecules' rates rightly, but its differences are about as far off as the measured ones are large. Against 19 etch rates of Si, Ge and their compounds, each taken as one site's barrier, it's 27 kJ/mol (30%) off, and orders only 16 of 21 clear pairs rightly, so it doesn't predict selectivities. Its 22 activation energies are 30 kJ/mol (51%) too low on average. No molecule tested an oxidation, fluoride's attack on Si, or any bond of Si or Ge but Si–O, and nothing tested HfO₂, ZrO₂, a low-k film or any III–V compound but AlN. For Si–N bonds, ωB97M-V's barriers are 38 kJ/mol (40%) too low on average against six etch rates of silicon nitride, and they wrongly make it faster than silica in dilute HF. Water's own path also runs in such a bath, so a barrier above water's doesn't mean that this etchant slows the step. In our own tests, three new searches in place of the one, with an earlier and less thorough way of following them up, moved 102 barriers by 4 kJ/mol (6%) on average, 13 of them by over 10, and by at most 26. Converging and vibrating the structures again in a triple-zeta basis on every atom moved 21 smaller cases' barriers by 1.2 kJ/mol (1.4%) on average, and by at most 4. The forces leave out the grid's response. Adding it, on a finer grid, moved 34 structures' free energies by 0.3 kJ/mol on average (0.4% of a typical barrier), and by at most 3.", "separate_reactants": {"about": "The zero of every level is the cluster alone at 1 mol/L, and the etchant together with its waters at 1 mol/L, each in the continuum.", "cluster": {"centre": "Si3", "centre's_charge": 1.91, "centre's_neighbours": [{"atoms": "Si3–N2", "group": "NH(C), which leaves", "length_ang": 1.69, "bond_order": 0.82, "charge": -0.9, "hydrogen_bonds_accepted": 0}, {"atoms": "Si3–O4", "group": "OH", "length_ang": 1.644, "bond_order": 0.73, "charge": -0.92, "hydrogen_bonds_accepted": 0, "angle_from_the_leaving_atom": 107}, {"atoms": "Si3–O5", "group": "OH", "length_ang": 1.65, "bond_order": 0.72, "charge": -0.92, "hydrogen_bonds_accepted": 0, "angle_from_the_leaving_atom": 118}, {"atoms": "Si3–O6", "group": "OH", "length_ang": 1.647, "bond_order": 0.74, "charge": -0.92, "hydrogen_bonds_accepted": 0, "angle_from_the_leaving_atom": 109}], "highest_filled_eV": -9.259, "lowest_empty_eV": 0.706}, "etchant_with_its_waters": {"molecules": "OH⁻ + 3 H₂O", "highest_filled_eV": -9.85}}, "mechanism": "associative: the centre takes a new group, and the bond breaks afterwards", "lowest_path_found": [{"point": "the reactants' complex", "molecules": "SiCH₆NO₃⁻ + 4 H₂O", "free_energy_at_25_C_kJ_per_mol": {"ωB97M-V": -4.3, "PBE0-D3(BJ)": -6.5, "r²SCAN-D4": -12.4, "LC-ωPBE-D3(BJ)": 2.1, "CCSD(T)": -3.8, "ωB97M-V in C-PCM": -7.2}, "energy_without_thermal_terms_by_ωB97M-V_kJ_per_mol": -85.8, "centre": "Si3", "centre's_charge": 1.84, "centre's_neighbours": [{"atoms": "Si3–N2", "group": "NH(C), which leaves", "length_ang": 1.747, "bond_order": 0.68, "charge": -0.87, "hydrogen_bonds_accepted": 1}, {"atoms": "Si3–O4", "group": "O", "length_ang": 1.586, "bond_order": 0.97, "charge": -1.1, "hydrogen_bonds_accepted": 2, "angle_from_the_leaving_atom": 111}, {"atoms": "Si3–O5", "group": "OH", "length_ang": 1.661, "bond_order": 0.71, "charge": -0.95, "hydrogen_bonds_accepted": 0, "angle_from_the_leaving_atom": 106}, {"atoms": "Si3–O6", "group": "OH", "length_ang": 1.671, "bond_order": 0.69, "charge": -0.93, "hydrogen_bonds_accepted": 0, "angle_from_the_leaving_atom": 111}]}, {"point": "saddle 1", "what": "Between the two ends of its descents, Si3–O9 forms and H17 moves from O9 to O6.", "unstable_mode_per_cm": "147i", "that_mode_mostly_changes": ["Si3–O9"], "free_energy_at_25_C_kJ_per_mol": {"ωB97M-V": 43.0, "PBE0-D3(BJ)": 46.8, "r²SCAN-D4": 39.5, "LC-ωPBE-D3(BJ)": 49.6, "CCSD(T)": 45.7, "ωB97M-V in C-PCM": 42.9}, "energy_without_thermal_terms_by_ωB97M-V_kJ_per_mol": -28.5, "centre": "Si3", "centre's_charge": 1.85, "centre's_neighbours": [{"atoms": "Si3–N2", "group": "NH(C), which leaves", "length_ang": 1.731, "bond_order": 0.73, "charge": -0.86, "hydrogen_bonds_accepted": 1}, {"atoms": "Si3–O4", "group": "OH", "length_ang": 1.675, "bond_order": 0.68, "charge": -0.93, "hydrogen_bonds_accepted": 0, "angle_from_the_leaving_atom": 104}, {"atoms": "Si3–O5", "group": "OH", "length_ang": 1.665, "bond_order": 0.72, "charge": -0.92, "hydrogen_bonds_accepted": 0, "angle_from_the_leaving_atom": 117}, {"atoms": "Si3–O6", "group": "OH", "length_ang": 1.658, "bond_order": 0.72, "charge": -0.92, "hydrogen_bonds_accepted": 0, "angle_from_the_leaving_atom": 117}, {"atoms": "Si3–O9", "group": "OH", "length_ang": 2.439, "bond_order": 0.19, "charge": -0.91, "hydrogen_bonds_accepted": 2, "angle_from_the_leaving_atom": 79}]}, {"point": "intermediate 1", "what": "an adduct", "molecules": "SiCH₈NO₄⁻ + 3 H₂O", "free_energy_at_25_C_kJ_per_mol": {"ωB97M-V": 22.8, "PBE0-D3(BJ)": 29.2, "r²SCAN-D4": 22.2, "LC-ωPBE-D3(BJ)": 29.9, "CCSD(T)": 21.4, "ωB97M-V in C-PCM": 22.5}, "energy_without_thermal_terms_by_ωB97M-V_kJ_per_mol": -63.5, "centre": "Si3", "centre's_charge": 1.82, "centre's_neighbours": [{"atoms": "Si3–N2", "group": "NH(C), which leaves", "length_ang": 1.77, "bond_order": 0.68, "charge": -0.84, "hydrogen_bonds_accepted": 1}, {"atoms": "Si3–O4", "group": "OH", "length_ang": 1.715, "bond_order": 0.64, "charge": -0.89, "hydrogen_bonds_accepted": 1, "angle_from_the_leaving_atom": 123}, {"atoms": "Si3–O5", "group": "OH", "length_ang": 1.706, "bond_order": 0.67, "charge": -0.94, "hydrogen_bonds_accepted": 0, "angle_from_the_leaving_atom": 119}, {"atoms": "Si3–O6", "group": "OH", "length_ang": 1.798, "bond_order": 0.53, "charge": -0.92, "hydrogen_bonds_accepted": 1, "angle_from_the_leaving_atom": 87}, {"atoms": "Si3–O7", "group": "OH", "length_ang": 1.761, "bond_order": 0.57, "charge": -0.97, "hydrogen_bonds_accepted": 0, "angle_from_the_leaving_atom": 95}]}, {"point": "saddle 2", "what": "Between the two ends of its descents, H19 moves from O8 to N2.", "unstable_mode_per_cm": "824i", "that_mode_mostly_changes": ["N2–H19", "O8–H19"], "free_energy_at_25_C_kJ_per_mol": {"ωB97M-V": 29.7, "PBE0-D3(BJ)": 29.6, "r²SCAN-D4": 19.8, "LC-ωPBE-D3(BJ)": 33.7, "CCSD(T)": 28.7, "ωB97M-V in C-PCM": 28.1}, "energy_without_thermal_terms_by_ωB97M-V_kJ_per_mol": -48.5, "centre": "Si3", "centre's_charge": 1.83, "centre's_neighbours": [{"atoms": "Si3–N2", "group": "NH(C), which leaves", "length_ang": 1.882, "bond_order": 0.54, "charge": -0.75, "hydrogen_bonds_accepted": 1}, {"atoms": "Si3–O4", "group": "OH", "length_ang": 1.702, "bond_order": 0.65, "charge": -0.89, "hydrogen_bonds_accepted": 1, "angle_from_the_leaving_atom": 87}, {"atoms": "Si3–O5", "group": "OH", "length_ang": 1.699, "bond_order": 0.67, "charge": -0.93, "hydrogen_bonds_accepted": 0, "angle_from_the_leaving_atom": 94}, {"atoms": "Si3–O6", "group": "OH", "length_ang": 1.704, "bond_order": 0.65, "charge": -0.89, "hydrogen_bonds_accepted": 1, "angle_from_the_leaving_atom": 89}, {"atoms": "Si3–O7", "group": "OH", "length_ang": 1.775, "bond_order": 0.57, "charge": -0.97, "hydrogen_bonds_accepted": 0, "angle_from_the_leaving_atom": 175}], "other_changing_bonds": [{"atoms": "N2–H19", "length_ang": 1.371, "bond_order": 0.37}, {"atoms": "O8–H19", "length_ang": 1.166, "bond_order": 0.49}]}, {"point": "intermediate 2", "what": "an adduct", "molecules": "SiCH₉NO₄ + OH⁻ + 2 H₂O", "free_energy_at_25_C_kJ_per_mol": {"ωB97M-V": 2.4, "PBE0-D3(BJ)": 5.9, "r²SCAN-D4": -4.2, "LC-ωPBE-D3(BJ)": 6.8, "CCSD(T)": 3.5, "ωB97M-V in C-PCM": 1.6}, "energy_without_thermal_terms_by_ωB97M-V_kJ_per_mol": -84.9, "centre": "Si3", "centre's_charge": 1.84, "centre's_neighbours": [{"atoms": "Si3–N2", "group": "NH₂(C), which leaves", "length_ang": 2.028, "bond_order": 0.37, "charge": -0.61, "hydrogen_bonds_accepted": 0}, {"atoms": "Si3–O4", "group": "OH", "length_ang": 1.669, "bond_order": 0.71, "charge": -0.94, "hydrogen_bonds_accepted": 1, "angle_from_the_leaving_atom": 86}, {"atoms": "Si3–O5", "group": "OH", "length_ang": 1.729, "bond_order": 0.64, "charge": -0.99, "hydrogen_bonds_accepted": 0, "angle_from_the_leaving_atom": 178}, {"atoms": "Si3–O6", "group": "OH", "length_ang": 1.689, "bond_order": 0.67, "charge": -0.94, "hydrogen_bonds_accepted": 0, "angle_from_the_leaving_atom": 83}, {"atoms": "Si3–O7", "group": "OH", "length_ang": 1.685, "bond_order": 0.68, "charge": -0.93, "hydrogen_bonds_accepted": 0, "angle_from_the_leaving_atom": 84}]}, {"point": "saddle 3", "what": "Between the two ends of its descents, H15 moves from O4 to O10.", "unstable_mode_per_cm": "828i", "that_mode_mostly_changes": ["O10–H15", "O4–H15"], "free_energy_at_25_C_kJ_per_mol": {"ωB97M-V": -1.0, "PBE0-D3(BJ)": 1.2, "r²SCAN-D4": -11.0, "LC-ωPBE-D3(BJ)": 2.9, "CCSD(T)": 1.4, "ωB97M-V in C-PCM": -0.2}, "energy_without_thermal_terms_by_ωB97M-V_kJ_per_mol": -78.1, "note": "By ωB97M-V, with the thermal terms, it lies under a neighbouring minimum, and so is no barrier from that side.", "centre": "Si3", "centre's_charge": 1.83, "centre's_neighbours": [{"atoms": "Si3–N2", "group": "NH₂(C), which leaves", "length_ang": 2.054, "bond_order": 0.35, "charge": -0.61, "hydrogen_bonds_accepted": 0}, {"atoms": "Si3–O4", "group": "OH", "length_ang": 1.636, "bond_order": 0.8, "charge": -1.02, "hydrogen_bonds_accepted": 1, "angle_from_the_leaving_atom": 88}, {"atoms": "Si3–O5", "group": "OH", "length_ang": 1.752, "bond_order": 0.61, "charge": -0.98, "hydrogen_bonds_accepted": 0, "angle_from_the_leaving_atom": 174}, {"atoms": "Si3–O6", "group": "OH", "length_ang": 1.695, "bond_order": 0.66, "charge": -0.94, "hydrogen_bonds_accepted": 0, "angle_from_the_leaving_atom": 82}, {"atoms": "Si3–O7", "group": "OH", "length_ang": 1.69, "bond_order": 0.67, "charge": -0.94, "hydrogen_bonds_accepted": 0, "angle_from_the_leaving_atom": 84}], "other_changing_bonds": [{"atoms": "O4–H15", "length_ang": 1.207, "bond_order": 0.43}, {"atoms": "O10–H15", "length_ang": 1.218, "bond_order": 0.43}]}, {"point": "intermediate 3", "what": "an adduct", "molecules": "SiCH₈NO₄⁻ + 3 H₂O", "free_energy_at_25_C_kJ_per_mol": {"ωB97M-V": -15.5, "PBE0-D3(BJ)": -9.5, "r²SCAN-D4": -19.4, "LC-ωPBE-D3(BJ)": -11.6, "CCSD(T)": -14.7, "ωB97M-V in C-PCM": -10.6}, "energy_without_thermal_terms_by_ωB97M-V_kJ_per_mol": -91.9, "centre": "Si3", "centre's_charge": 1.82, "centre's_neighbours": [{"atoms": "Si3–N2", "group": "NH₂(C), which leaves", "length_ang": 2.079, "bond_order": 0.34, "charge": -0.61, "hydrogen_bonds_accepted": 0}, {"atoms": "Si3–O4", "group": "O", "length_ang": 1.621, "bond_order": 0.84, "charge": -1.04, "hydrogen_bonds_accepted": 3, "angle_from_the_leaving_atom": 90}, {"atoms": "Si3–O5", "group": "OH", "length_ang": 1.693, "bond_order": 0.67, "charge": -0.94, "hydrogen_bonds_accepted": 0, "angle_from_the_leaving_atom": 83}, {"atoms": "Si3–O6", "group": "OH", "length_ang": 1.698, "bond_order": 0.66, "charge": -0.94, "hydrogen_bonds_accepted": 0, "angle_from_the_leaving_atom": 82}, {"atoms": "Si3–O9", "group": "OH", "length_ang": 1.761, "bond_order": 0.59, "charge": -0.97, "hydrogen_bonds_accepted": 0, "angle_from_the_leaving_atom": 171}]}, {"point": "saddle 4", "what": "Between the two ends of its descents, Si3–N2 breaks.", "unstable_mode_per_cm": "74i", "that_mode_mostly_changes": ["N2–Si3"], "free_energy_at_25_C_kJ_per_mol": {"ωB97M-V": -13.5, "PBE0-D3(BJ)": -4.9, "r²SCAN-D4": -15.2, "LC-ωPBE-D3(BJ)": -4.2, "CCSD(T)": -12.2, "ωB97M-V in C-PCM": -11.1}, "energy_without_thermal_terms_by_ωB97M-V_kJ_per_mol": -79.5, "centre": "Si3", "centre's_charge": 1.86, "centre's_neighbours": [{"atoms": "Si3–N2", "group": "NH₂(C), which leaves", "length_ang": 2.735, "bond_order": 0.11, "charge": -0.66, "hydrogen_bonds_accepted": 0}, {"atoms": "Si3–O4", "group": "OH", "length_ang": 1.669, "bond_order": 0.69, "charge": -0.93, "hydrogen_bonds_accepted": 0, "angle_from_the_leaving_atom": 75}, {"atoms": "Si3–O5", "group": "OH", "length_ang": 1.67, "bond_order": 0.69, "charge": -0.93, "hydrogen_bonds_accepted": 0, "angle_from_the_leaving_atom": 74}, {"atoms": "Si3–O6", "group": "OH", "length_ang": 1.696, "bond_order": 0.67, "charge": -0.95, "hydrogen_bonds_accepted": 0, "angle_from_the_leaving_atom": 172}, {"atoms": "Si3–O7", "group": "O", "length_ang": 1.596, "bond_order": 0.9, "charge": -1.04, "hydrogen_bonds_accepted": 3, "angle_from_the_leaving_atom": 82}]}, {"point": "the products' complex", "molecules": "SiH₃O₄⁻ + CH₅N + 3 H₂O", "free_energy_at_25_C_kJ_per_mol": {"ωB97M-V": -56.9, "PBE0-D3(BJ)": -58.3, "r²SCAN-D4": -66.3, "LC-ωPBE-D3(BJ)": -51.8, "CCSD(T)": -57.3, "ωB97M-V in C-PCM": -52.5}, "energy_without_thermal_terms_by_ωB97M-V_kJ_per_mol": -128.2, "centre": "Si3", "centre's_charge": 1.86, "centre's_neighbours": [{"atoms": "Si3–N2", "group": "NH₂(C), which leaves", "length_ang": 3.716, "bond_order": 0, "charge": -0.65, "hydrogen_bonds_accepted": 1}, {"atoms": "Si3–O4", "group": "OH", "length_ang": 1.663, "bond_order": 0.7, "charge": -0.96, "hydrogen_bonds_accepted": 0}, {"atoms": "Si3–O5", "group": "OH", "length_ang": 1.669, "bond_order": 0.68, "charge": -0.94, "hydrogen_bonds_accepted": 0}, {"atoms": "Si3–O6", "group": "OH", "length_ang": 1.645, "bond_order": 0.74, "charge": -0.98, "hydrogen_bonds_accepted": 0}, {"atoms": "Si3–O7", "group": "O", "length_ang": 1.592, "bond_order": 0.94, "charge": -1.09, "hydrogen_bonds_accepted": 2}]}], "barrier": {"at_25_C_kJ_per_mol": {"ωB97M-V": 47.2, "PBE0-D3(BJ)": 53.3, "r²SCAN-D4": 51.9, "LC-ωPBE-D3(BJ)": 49.6, "CCSD(T)": 49.5, "ωB97M-V in C-PCM": 50.1}, "range_over_the_methods_kJ_per_mol": 6.1, "that_range_as_percent_of_ωB97M-V's_barrier": 13, "by_ωB97M-V_it_runs": "from the reactants' complex to saddle 1", "its_parts_by_ωB97M-V_kJ_per_mol": {"energy_in_a_vacuum": 68.6, "the_continuum": -11.3, "zero_point_energy": -8.0, "thermal_enthalpy": 1.1, "minus_T_times_entropy": -3.1}, "the_same_rise_by_the_structures'_B3LYP-D4_kJ_per_mol": 60.8}, "rates": [{"celsius": 25, "barrier_by_ωB97M-V_kJ_per_mol": 47.2, "log10_of_the_rate_per_second_with_1_mol_per_L_of_etchant": {"ωB97M-V": 4.5, "PBE0-D3(BJ)": 3.5, "r²SCAN-D4": 3.7, "LC-ωPBE-D3(BJ)": 4.1, "CCSD(T)": 4.1, "ωB97M-V in C-PCM": 4.0}, "log10_of_the_dilute_rate_constant_from_the_separate_reactants_by_ωB97M-V_L_per_mol_s": 5.3}, {"celsius": 80, "barrier_by_ωB97M-V_kJ_per_mol": 53.9, "log10_of_the_rate_per_second_with_1_mol_per_L_of_etchant": {"ωB97M-V": 4.9, "PBE0-D3(BJ)": 4.3, "r²SCAN-D4": 5.2, "LC-ωPBE-D3(BJ)": 3.9, "CCSD(T)": 4.5, "ωB97M-V in C-PCM": 4.9}}], "another_path": {"mechanism": "associative: the centre takes a new group, and the bond breaks afterwards", "points": ["the reactants' complex", {"point": "saddle 5", "what": "Between the two ends of its descents, Si3–O10 forms, H16 moves from O7 to O5 and H23 moves from O10 to O7.", "unstable_mode_per_cm": "164i", "that_mode_mostly_changes": ["Si3–O10", "O7–H23"], "free_energy_at_25_C_kJ_per_mol": {"ωB97M-V": 48.5, "PBE0-D3(BJ)": 51.0, "r²SCAN-D4": 36.6, "LC-ωPBE-D3(BJ)": 53.9, "CCSD(T)": 53.1, "ωB97M-V in C-PCM": 50.1}, "energy_without_thermal_terms_by_ωB97M-V_kJ_per_mol": -38.9, "centre": "Si3", "centre's_charge": 1.81, "centre's_neighbours": [{"atoms": "Si3–N2", "group": "NH₂(C), which leaves", "length_ang": 1.943, "bond_order": 0.43, "charge": -0.62, "hydrogen_bonds_accepted": 0}, {"atoms": "Si3–O4", "group": "O", "length_ang": 1.592, "bond_order": 0.95, "charge": -1.11, "hydrogen_bonds_accepted": 2, "angle_from_the_leaving_atom": 98}, {"atoms": "Si3–O5", "group": "OH", "length_ang": 1.655, "bond_order": 0.73, "charge": -0.96, "hydrogen_bonds_accepted": 0, "angle_from_the_leaving_atom": 91}, {"atoms": "Si3–O6", "group": "OH", "length_ang": 1.672, "bond_order": 0.7, "charge": -0.93, "hydrogen_bonds_accepted": 0, "angle_from_the_leaving_atom": 88}, {"atoms": "Si3–O10", "group": "OH₂", "length_ang": 2.134, "bond_order": 0.29, "charge": -0.78, "hydrogen_bonds_accepted": 0, "angle_from_the_leaving_atom": 170}], "other_changing_bonds": [{"atoms": "O7–H16", "length_ang": 1.663, "bond_order": 0.15}, {"atoms": "O7–H23", "length_ang": 1.435, "bond_order": 0.26}, {"atoms": "O10–H23", "length_ang": 1.065, "bond_order": 0.59}]}, "intermediate 3", "saddle 4", "the products' complex"], "barrier_at_25_C_kJ_per_mol": {"ωB97M-V": 52.7, "PBE0-D3(BJ)": 57.5, "r²SCAN-D4": 49.0, "LC-ωPBE-D3(BJ)": 53.9, "CCSD(T)": 56.9, "ωB97M-V in C-PCM": 57.3}}, "net_reaction": {"about": "That bond's reaction with the neutral reagent, between separate molecules in the continuum with no explicit water, each at 1 mol/L but for water, which is pure. Against eight measured equilibria, ωB97M-V's net reactions are 28 kJ/mol (109%) too favourable for the four in which HF replaces a borate's OH, and 6 (47%) off on average for the rest.", "smiles": "CN[Si](O)(O)O + O >> CN + O[Si](O)(O)O", "free_energy_at_25_C_kJ_per_mol": {"ωB97M-V": -51.2, "PBE0-D3(BJ)": -49.0, "r²SCAN-D4": -54.4, "LC-ωPBE-D3(BJ)": -47.6, "CCSD(T)": -51.2, "ωB97M-V in C-PCM": -50.9}, "energy_without_thermal_terms_by_ωB97M-V_kJ_per_mol": -41.5}, "other_saddles_or_held_points": {"about": "These are the structures' own B3LYP-D4 energies, with no thermal terms, above the reactants' complex. None is on the paths above.", "list": [{"between": ["the reactants' complex", "the products' complex"], "is_a_saddle": true, "energy_kJ_per_mol": 91.8, "changing_bonds_ang": ["N–Si 1.87", "Si–O 2.36"]}]}, "starts_in_the_search": 8883, "series": ["Si(OH)₃ bound to N, in which what changes is the group that leaves", "Si(OH)₃–NHCH₃ with each etchant"], "structures_ang": {"the separate cluster": ["C -0.299 1.884 -0.171", "N -0.556 0.583 0.443", "Si 0.152 -0.886 -0.002", "O -0.042 -1.040 -1.627", "O 1.776 -1.067 0.225", "O -0.544 -2.091 0.879", "H 0.009 1.751 -1.219", "H 0.500 2.450 0.342", "H -1.209 2.506 -0.171", "H -0.964 0.646 1.374", "H 0.567 -1.616 -2.111", "H 2.122 -0.992 1.127", "H -1.512 -2.130 0.911"], "the reactants' complex": ["C 1.352 1.236 2.165", "N 1.034 0.187 1.188", "Si 1.175 0.475 -0.529", "O 0.759 -0.816 -1.352", "O 0.271 1.837 -0.830", "O 2.728 0.934 -0.938", "O -2.404 1.025 -0.718", "O -1.640 -0.643 1.385", "O -1.418 -0.520 -2.822", "O -0.698 -2.727 -0.270", "H 2.426 1.501 2.192", "H 1.056 0.921 3.178", "H 0.790 2.150 1.922", "H 1.449 -0.703 1.471", "H -0.565 -0.655 -2.301", "H -0.702 1.696 -0.761", "H 3.084 1.716 -0.491", "H -2.253 0.432 0.057", "H -1.506 -1.480 0.887", "H -0.709 -0.277 1.397", "H -1.806 -1.403 -2.906", "H -2.215 0.452 -1.498", "H -0.089 -2.023 -0.660", "H -0.118 -3.316 0.234"], "saddle 1": ["C 1.788 -1.328 1.153", "N 0.711 -0.534 0.551", "Si -0.768 -1.231 -0.018", "O -0.908 -2.655 0.853", "O -0.770 -1.831 -1.571", "O -2.180 -0.551 0.522", "O 0.031 1.493 2.428", "O -0.949 2.984 0.261", "O -0.761 0.876 -1.248", "O 1.525 1.068 -2.506", "H 2.263 -2.034 0.446", "H 2.573 -0.659 1.537", "H 1.405 -1.911 2.003", "H 1.085 0.175 -0.076", "H -0.257 -3.343 0.663", "H -0.628 -1.132 -2.228", "H -2.269 0.348 0.167", "H 0.257 0.717 1.852", "H -1.890 3.207 0.314", "H -0.355 2.121 1.777", "H -1.471 0.905 -1.905", "H -0.902 2.169 -0.354", "H 1.842 0.157 -2.580", "H 0.626 0.990 -2.041"], "intermediate 1": ["C 0.548 -0.835 2.193", "N 0.352 -0.664 0.752", "Si -1.223 -0.593 -0.054", "O -1.801 0.817 -0.841", "O -2.169 -2.010 -0.128", "O -0.370 -1.010 -1.581", "O -2.092 -0.063 1.384", "O 1.862 1.535 0.102", "O 0.029 2.720 -1.644", "O 2.179 -0.251 -2.160", "H 0.065 -1.743 2.602", "H 0.150 0.029 2.745", "H 1.624 -0.903 2.417", "H 0.997 -1.264 0.241", "H -2.418 1.304 -0.275", "H -1.884 -2.590 -0.849", "H -0.898 -0.795 -2.363", "H -2.164 -0.741 2.068", "H 1.265 0.771 0.392", "H 2.251 1.896 0.912", "H -0.664 2.052 -1.429", "H 0.762 2.454 -1.048", "H 1.247 -0.533 -1.966", "H 2.353 0.417 -1.472"], "saddle 2": ["C 0.602 -1.908 -0.692", "N -0.227 -0.701 -0.539", "Si -0.820 -0.196 1.174", "O -1.670 1.067 0.413", "O -1.588 -1.680 1.482", "O 0.807 -0.040 1.653", "O -1.406 0.418 2.733", "O 1.060 1.016 -1.890", "O -1.268 2.431 -1.966", "O 2.830 1.151 0.169", "H 0.105 -2.832 -0.345", "H 1.532 -1.795 -0.118", "H 0.873 -2.058 -1.749", "H -1.055 -0.814 -1.129", "H -2.189 1.579 1.050", "H -1.480 -2.356 0.799", "H 0.878 0.268 2.568", "H -1.369 -0.239 3.441", "H 0.460 0.255 -1.242", "H 1.343 0.530 -2.678", "H -0.381 2.017 -2.110", "H -1.536 1.996 -1.126", "H 2.186 0.721 0.776", "H 2.311 1.171 -0.674"], "intermediate 2": ["C 0.312 2.968 -0.424", "N 0.192 1.804 -1.326", "Si -1.006 0.257 -0.794", "O -0.040 0.139 0.562", "O -2.059 -1.057 -0.402", "O -0.449 -0.397 -2.249", "O -2.242 1.396 -0.903", "O 1.644 -3.122 1.550", "O 2.563 -0.785 0.297", "O -0.704 -2.065 1.736", "H 0.991 3.723 -0.847", "H -0.677 3.417 -0.276", "H 0.701 2.636 0.546", "H 1.124 1.413 -1.489", "H -0.277 -0.673 1.134", "H -1.732 -1.568 0.381", "H -0.822 -1.276 -2.405", "H 2.371 -1.650 0.726", "H -3.097 1.014 -0.660", "H 2.008 -3.246 2.439", "H 1.688 -0.336 0.333", "H -0.122 2.127 -2.246", "H 0.706 -2.729 1.691", "H -1.074 -1.994 2.628"], "saddle 3": ["C 0.401 2.892 -0.381", "N 0.214 1.777 -1.328", "Si -1.051 0.243 -0.811", "O -0.140 0.020 0.530", "O -2.214 -1.035 -0.522", "O -0.529 -0.382 -2.298", "O -2.241 1.441 -0.900", "O 1.805 -3.072 1.643", "O 2.466 -0.626 0.314", "O -0.635 -2.038 1.708", "H 1.108 3.636 -0.776", "H -0.565 3.379 -0.197", "H 0.784 2.499 0.569", "H 1.123 1.346 -1.519", "H -0.392 -0.976 1.164", "H -1.930 -1.610 0.212", "H -0.956 -1.230 -2.486", "H 2.412 -1.497 0.760", "H -3.111 1.084 -0.672", "H 2.150 -3.127 2.546", "H 1.522 -0.311 0.348", "H -0.099 2.148 -2.229", "H 0.868 -2.716 1.739", "H -0.992 -1.844 2.586"], "intermediate 3": ["C 1.898 0.165 -1.549", "N 1.838 0.393 -0.094", "Si 0.013 0.913 0.755", "O -0.639 -0.450 0.166", "O 0.207 2.306 -0.188", "O 0.937 0.840 2.178", "O -1.686 -0.391 -2.247", "O -2.899 -1.141 1.256", "O -1.409 1.577 1.554", "O 0.663 -2.710 0.239", "H 1.601 1.082 -2.075", "H 2.911 -0.120 -1.869", "H 1.200 -0.636 -1.821", "H 2.140 -0.458 0.388", "H -2.086 0.900 1.707", "H -0.542 2.907 -0.075", "H 0.409 1.100 2.945", "H -1.261 -0.396 -1.333", "H -2.026 -0.899 0.798", "H -3.582 -0.989 0.586", "H 2.521 1.108 0.165", "H -0.947 -0.246 -2.856", "H 0.165 -1.829 0.224", "H 0.572 -3.029 1.148"], "saddle 4": ["C -2.070 0.345 1.631", "N -0.707 0.042 2.060", "Si 1.282 0.508 0.242", "O 0.725 2.024 0.663", "O 2.016 -0.232 1.547", "O 2.627 0.921 -0.706", "O 0.342 -0.395 -0.678", "O 1.627 -0.889 -2.932", "O -0.673 -2.698 0.066", "O -1.698 0.749 -1.919", "H -2.131 1.397 1.310", "H -2.330 -0.279 0.763", "H -2.841 0.181 2.408", "H -0.621 -0.942 2.318", "H 1.155 2.731 0.158", "H 2.973 -0.325 1.429", "H 2.634 0.475 -1.570", "H -0.461 0.582 2.890", "H 1.073 -0.740 -2.106", "H 1.198 -0.358 -3.618", "H -1.516 -2.493 0.494", "H -0.290 -1.800 -0.182", "H -0.922 0.332 -1.439", "H -1.389 0.866 -2.829"], "the products' complex": ["C -1.146 -1.890 0.253", "N -1.418 -1.588 -1.159", "Si -0.088 1.849 -0.681", "O -0.759 2.353 0.755", "O 0.099 3.258 -1.556", "O -1.211 1.060 -1.588", "O 1.256 1.024 -0.458", "O 1.947 -0.011 1.802", "O 1.846 -1.020 -2.001", "O -0.450 0.614 2.890", "H -0.135 -1.547 0.512", "H -1.858 -1.342 0.889", "H -1.221 -2.964 0.496", "H -0.751 -2.076 -1.760", "H -0.681 1.735 1.520", "H 0.702 3.911 -1.174", "H -1.291 0.055 -1.442", "H -2.344 -1.931 -1.424", "H 2.069 -0.957 1.634", "H 1.689 0.390 0.899", "H 1.618 -0.219 -1.430", "H 2.749 -0.857 -2.306", "H -1.057 -0.130 2.757", "H 0.433 0.284 2.571"], "saddle 5": ["C 2.154 -1.785 1.115", "N 0.739 -1.657 1.536", "Si -0.333 -0.327 0.610", "O -0.094 -0.845 -0.876", "O 0.574 0.899 1.251", "O -1.641 -0.845 1.514", "O 0.105 2.921 -0.373", "O 1.172 1.198 -2.219", "O -2.052 -0.308 -2.495", "O -1.652 1.198 -0.089", "H 2.188 -2.034 0.048", "H 2.665 -0.828 1.277", "H 2.657 -2.572 1.695", "H 0.276 -2.564 1.422", "H 0.705 -1.468 2.543", "H 0.496 1.773 0.765", "H -2.435 -0.308 1.384", "H -0.097 3.839 -0.149", "H 0.754 0.413 -1.779", "H 0.858 1.952 -1.663", "H -1.284 -0.609 -1.903", "H -2.741 -0.978 -2.382", "H -1.016 2.031 -0.274", "H -2.000 0.907 -0.956"]}, "run_times": ["search by a learned potential (OrbMol-v2) plus a model of solvation (24 atoms): 612 s on 32 vCPUs (Intel Xeon).", "convergence of saddles, with the descents to their ends, by B3LYP-D4 in C-PCM water, in PySCF, 6 runs (24 atoms): 382 to 1,047 s each on 8 vCPUs (AMD EPYC, Intel Xeon).", "relaxation of the lowest candidates by B3LYP-D4 in C-PCM water, in PySCF, 5 runs (24 atoms): 291 to 463 s each on 8 vCPUs (AMD EPYC, Intel Xeon).", "vibrations by B3LYP-D4 in C-PCM water, in PySCF, 10 runs (24 atoms): 433 to 612 s each on 16 vCPUs (AMD EPYC, Intel Xeon).", "def2-TZVPD single points in PySCF, in four functionals in SMD water, and in ωB97M-V also in C-PCM and a vacuum, 18 runs (3 to 24 atoms): 18 to 796 s each on 4 vCPUs (AMD EPYC, Intel Xeon).", "search by a learned potential (OrbMol-v2) plus a model of solvation, 2 runs (11 to 13 atoms): 145 to 298 s each on 16 vCPUs (AMD EPYC).", "relaxation of the lowest candidates by B3LYP-D4 in C-PCM water, in PySCF, 5 runs (3 to 13 atoms): 12 to 163 s each on 4 vCPUs (AMD EPYC).", "vibrations by B3LYP-D4 in C-PCM water, in PySCF, 5 runs (3 to 13 atoms): 7 to 278 s each on 4 vCPUs (AMD EPYC).", "search by a learned potential (OrbMol-v2) plus a model of solvation, 3 runs (3 to 9 atoms): 10 to 208 s each on 4 vCPUs (AMD EPYC)."]}